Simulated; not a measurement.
{"step": "CH3CHCHC* → CH3CCHC* + H*", "face": "HfSi(210)", "about": "Part of a network of reactions for the thermal atomic layer deposition of HfSi on itself. The slab was cut from the crystal at rev-vdW-DF2's lattice (a = 6.878, b = 3.778, c = 5.234 Å), and is 6.0 Å thick, with its lowest 42% of atoms held and Si outermost. In rev-vdW-DF2 it had the lowest surface energy of 39 endings of 9 low-index faces that aren't polar, each in its smallest cell, at chemical potentials midway between those of the film's equilibria with its two neighbouring solids. In rev-vdW-DF2's tests of this slab with Cl, CO and an adatom, a finer k-mesh than the energies' moved an energy of adsorption by up to 0.004 eV (0.2%), a wider cell (where the site was the same) by 0.009 eV (0.5%), and more held layers by 0.07 eV (4.1%), where the percentages are of those energies' mean size.", "method": "Plane-wave PAW DFT in our DFT code. rev-vdW-DF2 made the structures and vibrations, from starts that learned potentials proposed, and r²SCAN+rVV10, optB88-vdW and RPBE are single points on those structures. optB88-vdW is close kin to rev-vdW-DF2, so their agreement shows little, and RPBE has no dispersion, so it binds large fragments too weakly. A star marks what is adsorbed. Each fragment is alone in its cell on a clean face, where a film that grows is crowded and rough. Energies are electronic, with no zero-point energy unless they say so. The slab is Hf24Si24, with its lowest 20 atoms held, in a cell of 1.07 nm² by 22.5 Å, with a dipole correction. Its k-mesh is 2×2 shifted for structures and 3×3 for energies, which are extrapolated from a Gaussian smearing of 0.2 eV. Each energy had a search for lower electronic states. rev-vdW-DF2's also tested for a magnet, and the other methods have spin only where it found one. Wavenumbers are with the slab held still, so by the reduced mass the stretch of a bond to one of its atoms is too low, by up to about half where that atom is much the lighter. Reactants and products are each at their lowest found, and apart, from runs that aren't among those timed here. Atoms count as bonded within 1.22 times the sum of their covalent radii plus 0.1 Å, and hollows of different stacking aren't told apart.", "search": "The learned potential PET-MAD began 18 scans and 40 guesses with the bonds half made, and refined the lowest, which it also tried at 24 other places. Another learned potential climbed from 32 copies of the lowest tops. DFT tried 3 of the lowest paths, and a lower one may exist. Moves between sites and conformers are taken to be faster than the step. One calculator jumped between all these structures, which is the likely cause of any warning on its trajectory's energy.", "known_errors": ["Against 15 barriers of small molecules on Ru, Rh, Ir and NiAl, derived from measurements (three are those of functionals that match molecular beams, one of them RPBE), the mean absolute error was 0.41 eV (46% of the mean size) in rev-vdW-DF2, 0.50 (55%) in r²SCAN+rVV10, 0.35 (39%) in optB88-vdW and 0.16 (18%) in RPBE. On average rev-vdW-DF2 put the 7 from the gas 0.56 eV (77%) too low, the 5 splittings on the surface 0.29 eV (31%) too low and the 3 recombinations 0.28 eV (22%) too high. In rev-vdW-DF2, 29 differences between them of over 0.2 eV (0.87 on average) were 58% off, and 86% had the right sign. So rev-vdW-DF2 missed our pass mark (0.2 eV and 25%, with differences under 50% off and 85% right in sign). RPBE met it. Trends between faces are barely tested. No measured case had a halogen, a precursor or a large ligand, or was on Mo or a silicide.", "A random 162 steps were searched again on PET-MAD alone, about three times as hard and from another seed. In rev-vdW-DF2 its top was over 0.1 eV lower (about 14% of a typical barrier) in 24, and that much higher in 11. Only 10 of the lower ones were converged saddles that lead to the products, and those were at most 0.5 eV lower.", "As a test of the program alone, VASP made r²SCAN+rVV10 single points on the same structures for 1099 steps of smaller fragments without spin. Its barriers differed from our DFT code's by a mean 0.004 eV (0.6% of their mean size), and by at most 0.03."], "outcome": "The top is a saddle that was converged on DFT's forces, with a negative curvature along its mode. DFT relaxations from its two sides gave the structures before and after it. Those could stop at 0.05 eV/Å, so either may be a shelf and no true minimum.", "top_above_the_reactants_eV": {"rev-vdW-DF2": 1.06, "r²SCAN+rVV10": 1.12, "optB88-vdW": 1.16, "RPBE": 1.32, "range": "0.26 eV, 22% of their mean size (0.10 eV without RPBE)"}, "reaction_energy_eV": {"rev-vdW-DF2": 0.05, "r²SCAN+rVV10": 0.06, "optB88-vdW": 0.15, "RPBE": 0.47, "range": "0.42 eV, 230% of their mean size (0.10 eV without RPBE)", "signs": "agree"}, "rates": {"about": "By transition-state theory, at kT/h over the highest in free energy of the top and the two sides, with no tunnelling, diffusion or count of equivalent paths. Where two fragments meet, a constant is per site, and is to be multiplied by both coverages. The adsorbate's atoms vibrate harmonically on a rigid slab, with imaginary modes and those under 50 cm⁻¹ raised to that, which understates the entropy of what is loosely bound.", "°C": [200, 300, 400], "forward": {"rev-vdW-DF2_zero_point_change_to_the_top_eV": -0.17, "rev-vdW-DF2_prefactor_over_the_top_at_300_°C_per_s": "4.5e+12", "log10_rate_constant_per_s": {"rev-vdW-DF2": [3.2, 4.9, 6.1], "r²SCAN+rVV10": [2.5, 4.4, 5.6], "optB88-vdW": [2.1, 4.0, 5.3], "RPBE": [0.4, 2.6, 4.1], "range": [2.8, 2.3, 2.0], "range_without_RPBE": [1.1, 0.9, 0.8]}}, "backward": {"rev-vdW-DF2_zero_point_change_to_the_top_eV": -0.03, "rev-vdW-DF2_prefactor_over_the_top_at_300_°C_per_s": "3.1e+13", "log10_rate_constant_per_s": {"rev-vdW-DF2": [3.0, 4.9, 6.2], "r²SCAN+rVV10": [2.5, 4.4, 5.8], "optB88-vdW": [3.0, 4.9, 6.2], "RPBE": [4.7, 6.2, 7.4], "range": [2.2, 1.8, 1.6], "range_without_RPBE": [0.5, 0.5, 0.4]}}}, "in_rev-vdW-DF2": {"apart": {"CH3CHCHC*": "C to 2 Hf and 1 Si; C to 1 Hf (×2)", "CH3CCHC*": "C to 2 Hf and 1 Si (×2); C to 1 Hf (×2); H to 1 Hf", "H*": "H to 2 Hf"}, "along_the_path": {"before": {"eV_against_the_top_on_the_structures_mesh": -0.74, "parting_C4–H5_Å": 1.14, "bonded": "C to 2 Hf and 1 Si; C to 1 Hf; C to 2 Hf; H to 1 Hf"}, "top": {"eV_against_the_top_on_the_structures_mesh": 0.0, "parting_C4–H5_Å": 1.67, "bonded": "C to 2 Hf and 1 Si; C to 1 Hf; C to 2 Hf; H to 1 Hf and 1 Si"}, "after": {"eV_against_the_top_on_the_structures_mesh": -0.15, "parting_C4–H5_Å": 2.24, "bonded": "C to 2 Hf and 1 Si; C to 1 Hf; C to 2 Hf; H to 1 Hf and 1 Si"}}, "at_the_top": {"bonds_to_the_slab_Å": {"C1–Si(s)": [1.97], "C1–Hf(s)": [2.14, 2.33], "C2–Hf(s)": [2.44], "C4–Hf(s)": [2.37, 2.6], "H5–Si(s)": [1.81], "H5–Hf(s)": [1.96]}, "own_bonds_Å": {"C1–C2": 1.42, "C2–H3": 1.1, "C2–C4": 1.43, "C4–C6": 1.52, "C6–H7": 1.1, "C6–H8": 1.1, "C6–H9": 1.1}, "bader_charge_e": -2.08, "bader_charges_e": {"C1": -1.24, "C2": -0.15, "H3": 0.04, "C4": -0.46, "H5": -0.29, "C6": 0.01, "H7": -0.01, "H8": 0.02, "H9": 0.01}, "work_function_eV": {"clean": 4.4, "with_it": 4.27}, "d_band_centre_of_the_bonded_atoms_when_clean_eV": 1.4, "largest_move_of_a_slab_atom_Å": 0.24, "wavenumbers_cm-1": "892i 65 133 186 262 282 364 402 465 495 655 811 894 920 971 1025 1170 1201 1313 1338 1392 1412 1419 2905 2968 2971 2982", "structure_Å": "C1 0.00 0.00 0.90; C2 0.25 1.19 1.63; H3 -0.43 1.48 2.44; C4 1.38 2.02 1.36; H5 2.37 0.70 1.12; C6 1.66 3.12 2.38; H7 2.32 3.91 1.99; H8 2.15 2.67 3.26; H9 0.72 3.59 2.72; Hf(s) -0.12 1.66 -0.73; Hf(s) -0.78 -1.56 -0.34; Si(s) 1.65 -0.48 -0.05; Hf(s) 3.05 1.86 -0.31"}}, "run_times": ["a search for a fragment's poses with the learned potential PET-MAD (57 atoms): 272 s on 16 vCPUs (Intel Xeon).", "a search for a step's saddles with the learned potential PET-MAD (57 atoms): 457 s on 16 vCPUs (Intel Xeon).", "rev-vdW-DF2 search for a saddle and its ends in our DFT code, with the learned potential PET-MAD choosing the steps (57 atoms): 390 s on 16 vCPUs (AMD EPYC).", "rev-vdW-DF2 relaxation of a slab in our DFT code (48 atoms): 69 s on 16 vCPUs (Intel Xeon).", "rev-vdW-DF2 single point on a slab in our DFT code, with a search for lower electronic states, 3 runs (48 to 57 atoms): 25 to 248 s each on 16 vCPUs (AMD EPYC, Intel Xeon).", "r²SCAN+rVV10 single point on a slab in our DFT code, with a search for lower electronic states, 2 runs (48 to 57 atoms): 90 to 144 s each on 16 vCPUs (AMD EPYC).", "optB88-vdW single point on a slab in our DFT code, with a search for lower electronic states, 2 runs (48 to 57 atoms): 38 to 50 s each on 16 vCPUs (AMD EPYC).", "RPBE single point on a slab in our DFT code, with a search for lower electronic states, 2 runs (48 to 57 atoms): 24 to 35 s each on 16 vCPUs (AMD EPYC).", "searches for saddles and their ends with a learned potential, and not DFT (57 atoms): 28 s on one shared H100.", "rev-vdW-DF2 force constants of an adsorbate by finite differences in our DFT code, 2 runs (57 atoms): 273 to 990 s each on 16 vCPUs (AMD EPYC, Intel Xeon)."]}